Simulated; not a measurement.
{"formula": "ZrNb5", "space_group": "Cmmm", "property": "electric field gradients and quadrupole couplings", "method": {"name": "r²SCAN", "program": "dft", "known_error": "In our tests on 74 crystals, 83 quadrupole couplings of various elements lay typically 10% from the measured ones, and within 25% four times in five, though small ones can be far off."}, "notes": ["The gradients are for atoms at rest. Vzz is the tensor's principal value of largest size. A coupling is the size of eQVzz/h, for the isotope's tabulated quadrupole moment Q (Stone, IAEA, INDC(NDS)-0833, 2021). A site's number counts its element's sites in the structure's order."], "caution": "Some of these results are doubtful; see the notes after them.", "structure": {"cell": {"a": 4.725, "b": 10.081, "c": 4.722}, "sites": [["Zr", "2a", 0, 0, 0], ["Nb", "2c", 0.5, 0, 0.5], ["Nb", "4i", 0, 0.327, 0], ["Nb", "4j", 0, 0.1745, 0.5]], "relaxed_in": "r²SCAN", "starting_structure": "a calculated one from the Alexandria database"}, "values": {"sites": {"Zr": {"Vzz_1e21_V_per_m2": -1.75, "asymmetry": 0.77, "isotope": "91Zr", "quadrupole_coupling_size_MHz": 7.44, "highest_NQR_line_MHz": 2.04}, "Nb1": {"Vzz_1e21_V_per_m2": -3.63, "asymmetry": 0.41, "Vzz_axis": "along b (towards a neighbouring Nb)", "isotope": "93Nb", "quadrupole_coupling_size_MHz": 28.1, "highest_NQR_line_MHz": 4.62}, "Nb2": {"Vzz_1e21_V_per_m2": -3.21, "asymmetry": 0.51, "Vzz_axis": "along c", "isotope": "93Nb", "quadrupole_coupling_size_MHz": 24.8, "highest_NQR_line_MHz": 4.05}, "Nb3": {"Vzz_1e21_V_per_m2": -2.41, "asymmetry": 0.03, "Vzz_axis": "along a", "isotope": "93Nb", "quadrupole_coupling_size_MHz": 18.6, "highest_NQR_line_MHz": 3.11}}}, "ground_state": {"method": "r²SCAN", "program": "dft", "energy_above_hull_meV_per_atom": 54, "magnetic_order": "none"}, "notes_on_the_results": {"notes": ["By Löwdin's projections, Nb1's d orbitals hold 4.31 electrons, and dxy + dx²−y² − (dxz + dyz)/2 − dz² is 0.00, with z along the axis of Vzz; Nb2's d orbitals hold 4.38 electrons, and dxy + dx²−y² − (dxz + dyz)/2 − dz² is +0.01, with z along the axis of Vzz; Nb3's d orbitals hold 4.37 electrons, and dxy + dx²−y² − (dxz + dyz)/2 − dz² is +0.01, with z along the axis of Vzz. These counts move charge from anions to cations, so they compare only between sites with like neighbours, and to about 0.03 electron. A positive imbalance makes Vzz more positive, but uneven p orbitals, which aren't counted, often outweigh it.", "At Zr, a coarser mesh of k-points may change the gradient by up to a quarter, or by 0.04 × 10²¹ V/m² where it is small."]}, "run_times": {"this_property": ["r²SCAN single point with electric field gradients (6 atoms, 3,456 k-points): 16 s on 16 vCPUs (AMD EPYC).", "r²SCAN single point with electric field gradients (6 atoms, 1,600 k-points): 26 s on 4 vCPUs (AMD EPYC).", "r²SCAN single point (6 atoms, 864 k-points): 17 s on 4 vCPUs (AMD EPYC).", "Together these used 7.1 vCPU-minutes."]}}